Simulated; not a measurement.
{"about": "The threshold displacement energy is the least kinetic energy that one atom of a crystal has to be given for a defect to be left behind. It decides which ions and electrons damage the crystal in plasma etching, ion implantation and electron microscopy, and it depends strongly on the direction of the kick.", "case": "O, bonded to 3 Hf, in HfO2 (monoclinic baddeleyite structure), kicked in one direction (random direction 2, along [0.28 −0.91 −1], 45° from pointing at a bonded neighbour)", "series": ["Displacing O, bonded to 3 Hf, in HfO2 (monoclinic baddeleyite structure), as the kick's direction (indexed in axes of about 5.1, 5.2 and 5.3 Å, with β = 99°) changes", "Displacing an atom X, bonded to 3 A, in crystals AX2 of the monoclinic baddeleyite structure, with the kick's direction fixed (random direction 2, along [0.28 −0.91 −1], 45° from pointing at a bonded neighbour), as the crystal changes"], "method": "Born–Oppenheimer molecular dynamics in r²SCAN, in VASP (plane waves to 400 eV, the PAW files Hf_pv, O_GW_new, the Γ point alone, no spin, and Gaussian smearing of 0.1 eV), in a cell of 192 atoms at the lattice constants of r²SCAN. One atom of the relaxed crystal is given the kick, and our own velocity Verlet integrator moves the atoms on VASP's forces. Friction on the half of the atoms that lie farthest from the kick stands in for the rest of the crystal. A trajectory ends once every atom is back on a site of its own element, though not necessarily its first one, or once the damage has stopped changing. What is left is then relaxed, and counts as damage if an atom is still out of place and the cell lies over 0.5 eV above the perfect one. The kick is raised in strides of 20%, or more while no atom gets far, and the first stride that leaves damage is halved. Where an atom first went over 1.8 bonds and came back, at under two thirds of the threshold, the kicks 9.5% on either side are tried too.", "limits": "The nuclei are classical and start at rest, with no thermal or zero-point motion, which would blur the threshold. The electrons stay in their lowest state without spin, so excited states and doping play no part. The cell as a whole is neutral, though a vacancy and an interstitial in it can take opposite charges. Damage counts as lasting if it's still there at the end, however small the barrier to its healing, so much of it may not survive at room temperature. A stronger kick doesn't always leave more damage, and a narrow window of damage can be missed between the kicks that were tried, or below them.", "tests_of_the_method": "The cell's size, the friction and the rules for ending a trajectory were tested without DFT, on 180 thresholds in eight classical models of Si, diamond, SiC, GaN, CdTe, quartz and MgO, against longer runs in cells of about 4,000 atoms with no friction, and with the damage relaxed in both. Of the thresholds for any damage, 60% were the same and 86% within 20%, but 8% differed by over a factor of 1.5, and those for a vacancy and an interstitial did about as well. In the same models a search in steps of 9.5% found a lower window of damage in a tenth of the cases, a median 30% lower. The PAW files' errors at short range are from two free atoms' energy in r²SCAN, in VASP at 400 eV, less that with all electrons, in PySCF. Of 24 relaxed vacancy–interstitial pairs that were drawn at random (in Al2O3, AlN, GaAs, Ge, MgO, Si3N4, SiC, SiGe, SiO2), and run for 0.5 ps at about 250 K, 24 lasted. ", "lab_check": "In oxides this method missed its check against measurements. It sets r²SCAN's least threshold for a vacancy and an interstitial, over 10 to 16 directions, against one study's least threshold for each atom, as measured by irradiation with electrons: Al in Al2O3, 16.4 against 18 eV (−9%, Radiation Effects 74, 181 (1983)); O in Al2O3, 21.6 against 76 eV (−72%, Radiation Effects 74, 181 (1983)); O in MgO, 19.7 against 49 eV (−60%, J. Chem. Phys. 90, 807 (1989)). Other measurements for O in Al2O3 run from 40 to 90 eV. The median error is 60%, against a pass mark of 25%. Of the 3 pairs whose measured values differ by a factor of 1.5 or more, 3 are in the right order, against a mark of 80%, and the error in their log ratios is 81% of those ratios' size, against a mark of 50%. That is 3 of the 6 atoms that were planned, and the rest were left out for their cost and their little use in chips. Our damage may be among any element and has to last only a picosecond or less, whereas a measurement is put down to one element, and sees only defects that last far longer. The cause of the miss isn't known. These lowest pairs were each run for 0.5 ps at about 280 K and at 890 K. That of O in Al2O3 healed in one of its two runs, but the next lowest, at 23.7 eV, lasted, as did the other two.", "crystal_in_r²SCAN": {"name": "HfO2 (monoclinic baddeleyite structure)", "axes_in_which_directions_are_indexed_Å": {"a": [5.091, 0.0, -0.01], "b": [0.0, 5.159, 0.0], "c": [-0.857, 0.0, 5.198]}, "volume_per_atom_Å³": 11.37, "masses_Da": {"Hf": 178.49, "O": 16.0}, "shortest_distance_between_the_supercell's_images_Å": 13.4, "the_struck_atom's_bonds_Å": {"Hf": [2.03, 2.04, 2.13]}, "the_struck_atom's_Bader_charge": -1.28, "mean_Bader_charges": {"Hf": 2.63, "O": -1.32}}, "direction": {"name": "random direction 2, along [0.28 −0.91 −1], 45° from pointing at a bonded neighbour", "unit_vector": [0.312, -0.637, -0.704], "atoms_near_its_line": [{"element": "Hf", "ahead_Å": 1.03, "aside_Å": 1.76}, {"element": "Hf", "ahead_Å": 1.51, "aside_Å": 1.5}, {"element": "O", "ahead_Å": 2.55, "aside_Å": 0.26}, {"element": "Hf", "ahead_Å": 4.37, "aside_Å": 1.16}, {"element": "O", "ahead_Å": 4.7, "aside_Å": 1.81}]}, "threshold_displacement_energy_in_r²SCAN": {"for_any_lasting_damage": {"eV": 37.4, "between_eV": [35.7, 39.1]}, "for_a_vacancy_and_an_interstitial": {"eV": 37.4, "between_eV": [35.7, 39.1]}, "about": "Each is the middle of the two kicks that it lies between. The second needs an empty site: one that is left over when as many sites as possible are each given an atom of their own, within 0.8 of their shortest bond, or 0.65 for an atom of another element that has a nearer site. The second is usually sought up to three times the first, or 153 eV. The first also counts switched bonds and swapped atoms, if they cost over 0.5 eV. Either counts damage among any of the crystal's elements, and not only the struck one."}, "kicks_tried_in_r²SCAN": [{"kick_eV": 11.9, "outcome": "no damage: the crystal healed", "farthest_move_of_the_struck_atom_Å": 1.08, "most_kinetic_energy_of_another_atom_eV": 2.2, "fs": 57, "steps": 31, "drift_in_energy_as_percent_of_the_kick": 1.0}, {"kick_eV": 17.2, "outcome": "no damage: the crystal healed", "farthest_move_of_the_struck_atom_Å": 1.39, "most_kinetic_energy_of_another_atom_eV": 3.8, "fs": 188, "steps": 73, "drift_in_energy_as_percent_of_the_kick": 1.0}, {"kick_eV": 20.6, "outcome": "no damage: the crystal healed", "farthest_move_of_the_struck_atom_Å": 1.69, "most_kinetic_energy_of_another_atom_eV": 5.2, "fs": 186, "steps": 81, "drift_in_energy_as_percent_of_the_kick": 1.2}, {"kick_eV": 24.8, "outcome": "no damage: the crystal healed", "farthest_move_of_the_struck_atom_Å": 2.21, "most_kinetic_energy_of_another_atom_eV": 8.0, "fs": 209, "steps": 96, "drift_in_energy_as_percent_of_the_kick": 1.1}, {"kick_eV": 29.7, "outcome": "no damage: the crystal healed", "farthest_move_of_the_struck_atom_Å": 2.56, "most_kinetic_energy_of_another_atom_eV": 11.3, "fs": 307, "steps": 130, "drift_in_energy_as_percent_of_the_kick": 0.9}, {"kick_eV": 35.7, "outcome": "no damage: the crystal healed as it was relaxed", "farthest_move_of_the_struck_atom_Å": 2.71, "most_kinetic_energy_of_another_atom_eV": 15.7, "fs": 640, "steps": 235, "drift_in_energy_as_percent_of_the_kick": 1.5}, {"kick_eV": 39.1, "outcome": "damage (empty sites: 1 O; atoms between sites or sharing one: 1 O; atoms that are shifted, but keep their neighbours: 1 O)", "farthest_move_of_the_struck_atom_Å": 2.67, "most_kinetic_energy_of_another_atom_eV": 18.1, "stored_energy_eV": 5.08, "fs": 626, "steps": 239, "drift_in_energy_as_percent_of_the_kick": -0.7}, {"kick_eV": 42.8, "outcome": "damage (empty sites: 1 O; atoms between sites or sharing one: 1 O; atoms that are shifted, but keep their neighbours: 1 O)", "farthest_move_of_the_struck_atom_Å": 2.57, "most_kinetic_energy_of_another_atom_eV": 20.9, "stored_energy_eV": 5.08, "fs": 593, "steps": 238, "drift_in_energy_as_percent_of_the_kick": 0.5}], "course_of_the_weakest_damaging_kick_in_r²SCAN": {"kick_eV": 39.1, "columns": ["fs", "the struck atom's distance from its site, Å", "its kinetic energy, eV", "the cell's potential energy, eV"], "rows": [[2.59, 0.56, 35.88, 3.21], [3.64, 0.77, 32.74, 6.3], [5.83, 1.18, 24.47, 14.03], [8.3, 1.57, 18.31, 18.14], [12.83, 2.02, 3.18, 19.44], [19.0, 2.24, 0.59, 16.11], [27.53, 2.39, 0.34, 14.15], [41.39, 2.62, 0.11, 17.11], [61.7, 2.57, 0.39, 26.13], [92.96, 1.63, 1.27, 24.7], [140.1, 0.31, 0.12, 22.52], [209.31, 0.14, 0.01, 17.25], [314.31, 0.14, 0.1, 16.1], [468.05, 0.25, 0.16, 13.45]], "highest_potential_energy": {"eV": 28.82, "as_percent_of_the_kick": 74, "fs": 15.3, "the_struck_atom's_distance_from_its_site_Å": 2.13}, "most_kinetic_energy_of_another_atom": {"element": "O", "eV": 18.12, "fs": 22.2}, "closest_approaches_Å": {"Hf–Hf": 2.75, "Hf–O": 1.29, "O–O": 1.01}, "error_of_the_PAW_files_for_two_free_atoms_that_close_as_percent_of_the_kick": {"Hf–O": 3.5, "O–O": 1.7}}, "what_it_leaves_in_r²SCAN": {"kick_eV": 39.1, "the_struck_atom_ends": "on its own site, 0.2 Å from its start", "empty_sites": [{"element": "O", "from_the_struck_atom's_site_Å": 2.56}], "atoms_out_of_place": 2, "those_atoms": [{"atom": "another O (number 29)", "moved_Å": 2.9, "nearest_site": "O", "from_that_site_Å": 1.42, "from_the_nearest_empty_site_or_its_periodic_image_Å": 6.13, "neighbours_Å": [["Hf", 2.06], ["Hf", 2.09], ["Hf", 2.18]]}, {"atom": "another O (number 165)", "moved_Å": 0.95, "nearest_site": "O", "from_that_site_Å": 0.95, "from_the_nearest_empty_site_or_its_periodic_image_Å": 6.51, "neighbours_Å": [["Hf", 2.06], ["Hf", 2.11], ["Hf", 2.12]], "note": "It keeps the neighbours that it started with."}], "atoms_that_took_a_like_atom's_site": 1, "stored_energy_eV": 5.08, "stored_as_percent_of_the_kick": 13}, "energies_by_method": {"about": "Single points in VASP, without spin, on the r²SCAN structures from the kick of 39.1 eV, each less the perfect cell's energy in the same method. They show how far the methods agree on the energies behind the threshold, and aren't thresholds themselves.", "potential_energy_of_its_highest_frame": {"r²SCAN": {"eV": 28.82}, "PBEsol": {"eV": 27.9, "percent_over_r²SCAN": -3.2}, "RPBE": {"eV": 28.8, "percent_over_r²SCAN": -0.1}, "HSE06": {"eV": 28.68, "percent_over_r²SCAN": -0.5}, "with_other_settings": {"r²SCAN on four k-points": {"eV": 28.83, "percent_over_r²SCAN": 0.0}}, "the_methods_agree_on_its_sign": true}, "energy_stored_in_the_relaxed_damage": {"r²SCAN": {"eV": 5.08}, "PBEsol": {"eV": 4.86, "percent_over_r²SCAN": -4.3}, "RPBE": {"eV": 4.93, "percent_over_r²SCAN": -2.8}, "HSE06": {"eV": 5.21, "percent_over_r²SCAN": 2.6}, "with_other_settings": {"r²SCAN on four k-points": {"eV": 5.08, "percent_over_r²SCAN": 0.0}}, "the_methods_agree_on_its_sign": true}, "spin": "In r²SCAN, a start from parallel moments on the atoms around the damage finds no lower state with spin."}, "projectiles_from_r²SCAN's_threshold_for_any_damage": {"about": "The least energy with which each could hand a free atom of this element 37.4 eV, in one head-on collision. These aren't a real ion's thresholds: it loses energy on its way in and pushes on several atoms at once, but in a compound can hand on more by way of another element's atom.", "ions_eV": {"H": 168.0, "He": 58.4, "B": 38.9, "F": 37.7, "Ar": 45.8, "As": 64.5, "Xe": 96.6}, "electron_keV": 224.0}, "doubts": ["Some of these results are doubtful; see the notes after them."], "structures": {"about": "Lengths are in Å, positions are Cartesian, and atoms are counted from 0.", "primitive_cell": {"symbols": ["Hf", "Hf", "Hf", "Hf", "O", "O", "O", "O", "O", "O", "O", "O"], "cell": [[5.0915, 0.0, -0.0104], [0.0, 5.1587, 0.0], [-0.8572, 0.0, 5.1976]], "positions": [[0.4599, 0.216, 4.1151], [3.7744, 4.9427, 1.0721], [3.3457, 2.7954, 3.6709], [0.8885, 2.3634, 1.5163], [0.2476, 3.8289, 0.1092], [3.9866, 1.3299, 5.078], [4.4152, 1.2495, 2.4792], [-0.181, 3.9092, 2.708], [2.0543, 0.856, 0.8077], [2.1799, 4.3027, 4.3795], [2.6085, 3.4354, 1.7807], [1.6257, 1.7234, 3.4065]]}, "struck_atom_of_the_primitive_cell": 8, "supercell_in_primitive_vectors": [[2, 0, 2], [1, -1, -2], [2, 2, 0]], "struck_atom_of_the_supercell": {"number": 8, "starts_at": [2.055, 0.856, 0.809]}, "supercell_after_the_kick_of_39.1_eV": {"symbols": ["Hf", "Hf", "Hf", "Hf", "O", "O", "O", "O", "O", "O", "O", "O", "Hf", "Hf", "Hf", "Hf", "O", "O", "O", "O", "O", "O", "O", "O", "Hf", "Hf", "Hf", "Hf", "O", "O", "O", "O", "O", "O", "O", "O", "Hf", "Hf", "Hf", "Hf", "O", "O", "O", "O", "O", "O", "O", "O", "Hf", "Hf", "Hf", "Hf", "O", "O", "O", "O", "O", "O", "O", "O", "Hf", "Hf", "Hf", "Hf", "O", "O", "O", "O", "O", "O", "O", "O", "Hf", "Hf", "Hf", "Hf", "O", "O", "O", "O", "O", "O", "O", "O", "Hf", "Hf", "Hf", "Hf", "O", "O", "O", "O", "O", "O", "O", "O", "Hf", "Hf", "Hf", "Hf", "O", "O", "O", "O", "O", "O", "O", "O", "Hf", "Hf", "Hf", "Hf", "O", "O", "O", "O", "O", "O", "O", "O", "Hf", "Hf", "Hf", "Hf", "O", "O", "O", "O", "O", "O", "O", "O", "Hf", "Hf", "Hf", "Hf", "O", "O", "O", "O", "O", "O", "O", "O", "Hf", "Hf", "Hf", "Hf", "O", "O", "O", "O", "O", "O", "O", "O", "Hf", "Hf", "Hf", "Hf", "O", "O", "O", "O", "O", "O", "O", "O", "Hf", "Hf", "Hf", "Hf", "O", "O", "O", "O", "O", "O", "O", "O", "Hf", "Hf", "Hf", "Hf", "O", "O", "O", "O", "O", "O", "O", "O"], "cell": [[8.4685, 0.0, 10.3744], [6.806, -5.1587, -10.4056], [10.183, 10.3175, -0.0208]], "positions": [[0.47, 0.21, 4.11], [3.77, 4.93, 1.07], [3.39, 2.76, 3.71], [0.91, 2.37, 1.53], [0.23, 3.82, 0.1], [3.99, 1.33, 5.11], [4.46, 1.24, 2.52], [-0.15, 3.88, 2.7], [2.08, 0.77, 0.69], [2.19, 4.27, 4.38], [2.64, 3.38, 1.76], [1.67, 1.67, 3.36], [6.38, 0.23, -1.13], [9.74, 4.97, -4.14], [9.29, 2.81, -1.52], [6.85, 2.37, -3.7], [6.21, 3.83, -5.1], [9.88, 1.34, -0.11], [10.33, 1.26, -2.72], [5.75, 3.91, -2.5], [7.99, 0.83, -4.38], [8.14, 4.32, -0.83], [8.56, 3.44, -3.44], [7.53, 1.76, -1.78], [5.9, 0.07, 4.03], [8.88, 4.96, 1.08], [8.44, 2.8, 3.67], [5.98, 2.42, 1.52], [5.34, 3.83, 0.09], [7.7, -0.33, 3.12], [9.55, 1.31, 2.47], [4.9, 3.93, 2.69], [7.0, 0.82, 0.8], [7.32, 4.38, 4.34], [7.73, 3.41, 1.73], [6.63, 1.92, 3.45], [4.68, 0.22, 9.32], [8.01, 4.96, 6.25], [7.52, 2.85, 8.83], [5.12, 2.32, 6.66], [4.51, 3.84, 5.3], [8.18, 1.37, 10.27], [8.6, 1.28, 7.69], [4.04, 3.9, 7.9], [6.38, 0.88, 5.9], [6.35, 4.29, 9.58], [6.82, 3.45, 6.95], [5.89, 1.66, 8.54], [5.56, 5.38, 4.11], [8.81, 10.11, 1.13], [8.42, 7.95, 3.68], [5.97, 7.52, 1.52], [5.36, 8.98, 0.11], [9.09, 6.49, 5.08], [9.5, 6.43, 2.49], [4.91, 9.07, 2.72], [7.16, 6.03, 0.8], [7.24, 9.46, 4.4], [7.67, 8.61, 1.83], [6.7, 6.9, 3.41], [11.43, 0.22, -1.07], [14.8, 4.92, -4.18], [14.37, 2.77, -1.55], [11.91, 2.37, -3.69], [11.3, 3.85, -5.09], [15.01, 1.3, -0.15], [15.45, 1.25, -2.74], [10.85, 3.93, -2.5], [13.09, 0.87, -4.4], [13.23, 4.33, -0.87], [13.63, 3.44, -3.43], [12.64, 1.73, -1.8], [10.6, 0.22, 4.08], [13.96, 4.91, 1.05], [13.52, 2.78, 3.65], [11.06, 2.36, 1.49], [10.45, 3.85, 0.09], [14.17, 1.32, 5.05], [14.6, 1.22, 2.46], [10.02, 3.93, 2.69], [12.23, 0.87, 0.78], [12.37, 4.29, 4.36], [12.8, 3.42, 1.75], [11.84, 1.68, 3.37], [9.58, 0.32, 9.27], [13.12, 4.95, 6.24], [12.65, 2.79, 8.84], [10.21, 2.36, 6.68], [9.59, 3.84, 5.29], [13.22, 1.32, 10.25], [13.73, 1.25, 7.65], [9.14, 3.9, 7.89], [11.4, 0.91, 5.94], [11.47, 4.25, 9.56], [11.92, 3.44, 6.97], [10.98, 1.58, 8.55], [11.5, 5.38, -1.08], [14.81, 10.12, -4.16], [14.51, 7.78, -1.67], [11.91, 7.56, -3.69], [11.25, 9.04, -5.08], [15.07, 6.43, -0.18], [15.47, 6.39, -2.77], [10.87, 9.09, -2.45], [13.14, 6.11, -4.37], [10.78, 11.66, -5.31], [13.55, 8.78, -3.23], [12.66, 6.99, -1.72], [10.65, 5.38, 4.1], [14.01, 10.2, 1.19], [13.55, 7.96, 3.65], [11.09, 7.53, 1.52], [10.46, 9.03, 0.11], [14.19, 6.48, 5.02], [14.56, 6.38, 2.43], [9.99, 9.06, 2.7], [12.25, 6.01, 0.8], [12.34, 9.44, 4.33], [12.81, 8.63, 1.7], [11.82, 6.89, 3.38], [9.78, 5.37, 9.29], [13.13, 10.11, 6.22], [12.71, 7.94, 8.82], [10.23, 7.52, 6.7], [9.57, 8.98, 5.29], [13.31, 6.47, 10.23], [13.8, 6.44, 7.61], [9.14, 9.05, 7.87], [11.39, 6.01, 5.99], [11.57, 9.45, 9.53], [11.94, 8.59, 6.94], [10.97, 6.87, 8.59], [15.75, 0.2, 4.08], [19.06, 4.93, 1.06], [18.62, 2.79, 3.65], [16.17, 2.34, 1.49], [15.51, 3.78, 0.06], [19.25, 1.33, 5.06], [19.68, 1.25, 2.44], [15.11, 3.88, 2.67], [17.31, 0.81, 0.79], [17.47, 4.32, 4.34], [17.91, 3.37, 1.73], [16.9, 1.72, 3.4], [16.65, 5.29, -1.12], [19.92, 10.09, -4.15], [19.45, 7.98, -1.52], [17.07, 7.53, -3.75], [16.37, 8.99, -5.14], [20.11, 6.48, -0.14], [20.54, 6.42, -2.74], [15.98, 9.04, -2.57], [18.19, 6.01, -4.43], [18.26, 9.51, -0.88], [18.76, 8.58, -3.45], [17.72, 6.89, -1.8], [15.74, 5.36, 4.06], [18.9, 10.09, 1.17], [18.49, 8.05, 3.59], [16.15, 7.43, 1.41], [15.16, 9.01, -0.08], [19.27, 6.53, 5.07], [19.68, 6.39, 2.46], [15.16, 9.01, 2.63], [17.26, 5.83, 0.79], [17.12, 8.8, 4.94], [17.96, 8.28, 1.42], [16.88, 6.81, 3.25], [14.89, 5.38, 9.26], [18.17, 10.03, 6.3], [17.74, 7.97, 8.94], [15.41, 7.6, 6.64], [14.6, 8.99, 5.25], [18.42, 6.5, 10.29], [18.86, 6.45, 7.66], [14.25, 9.08, 7.87], [16.51, 6.05, 5.95], [16.56, 9.43, 9.69], [16.93, 8.79, 7.29], [16.08, 6.85, 8.57], [20.79, 5.42, 4.08], [24.12, 10.1, 1.03], [23.7, 7.95, 3.62], [21.2, 7.55, 1.49], [20.56, 9.01, 0.08], [24.36, 6.49, 5.03], [24.8, 6.42, 2.44], [20.22, 9.04, 2.67], [22.43, 6.08, 0.76], [22.48, 9.38, 4.41], [22.96, 8.62, 1.77], [22.01, 6.85, 3.35]]}}, "notes_on_the_results": {"doubts": ["At 39.1 eV a Hf–O distance fell to 1.29 Å, where these PAW files put two free atoms' energy 1.4 eV (4% of the kick) over that with all electrons."]}, "run_times": ["r²SCAN relaxation of the crystal's own cell in VASP (12 atoms): 1,256 s on 16 vCPUs (AMD EPYC).", "r²SCAN relaxation in VASP (192 atoms): 913 s on 32 vCPUs (AMD EPYC).", "a leg of a r²SCAN trajectory in VASP, 21 runs (192 atoms): 1,868 to 7,579 s each on 32 vCPUs (AMD EPYC, Intel Xeon).", "r²SCAN relaxation after a trajectory, in VASP, 3 runs (192 atoms): 875 to 2,131 s each on 32 vCPUs (AMD EPYC).", "single points in VASP (r²SCAN, PBEsol, RPBE), 3 runs (192 atoms): 347 to 736 s each on 32 vCPUs (AMD EPYC).", "single point in VASP (r²SCAN), 4 runs (192 atoms): 392 to 1,182 s each on 32 vCPUs (AMD EPYC, Intel Xeon).", "single points in VASP (r²SCAN, HSE06), 3 runs (192 atoms): 2,518 to 2,955 s each on 32 vCPUs (AMD EPYC).", "r²SCAN single point in VASP, with Bader's charges by critic2 (192 atoms): 284 s on 32 vCPUs (AMD EPYC)."]}